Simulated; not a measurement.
{"formula": "CaMg(AsO4)F", "space_group": "C2/c", "property": "point defect", "of": {"defect": "O vacancy", "site": ["O", "8f", 0.179, 0.438, 0.9231]}, "method": {"name": "HSE06 supercell at one k-point, with the atoms held where r²SCAN left them after a search in PBEsol, and corrected for its size", "program": "VASP 6.6.1, with our DFT code for the band gap and the permittivities, and pydefect 0.10.1 for the correction", "known_error": "Seven anion vacancies' levels were 0.5 eV from measured ones on average."}, "notes": ["Charges from +2 to 0 were calculated, in a supercell of 80 atoms whose images lie 10.0 Å apart. There, at one mean-value k-point, away from Γ, VASP relaxed nine defect structures with PBEsol, and then, with r²SCAN, the best at each charge that the defect held. A relaxation stops, often at its first step in the second functional, once it is predicted to gain under 4 meV more in the first or 8 meV in the second, and that gain is counted. One that runs out of steps may have up to 50 meV left. The size correction (after Kumagai and Oba) uses a static permittivity of 7.9 to 15.1 by axis. Of two sites it is on the one that is lowest at a charge of +2, by 1.26 eV in PBEsol. Its other charges were started only there, and on another site its levels may differ.", "The remaining notes are on the crystal's structure and ground state.", "The gap in r²SCAN is typically 20 to 30% too narrow, by our tests."], "caution": "Some of these results are doubtful; see the notes after them.", "structure": {"cell": {"a": 6.698, "b": 8.944, "c": 7.066, "beta": 113.42}, "sites": [["Ca", "4e", 0, 0.3322, 0.25], ["Mg", "4a", 0, 0, 0], ["As", "4e", 0, 0.6787, 0.25], ["O", "8f", 0.1133, 0.2152, 0.6203], ["O", "8f", 0.179, 0.438, 0.9231], ["F", "4e", 0, 0.0818, 0.25]], "relaxed_in": "r²SCAN", "starting_structure": "a calculated one from the Materials Project"}, "values": {"host_band_gap_eV": 6.32, "stable_charges": [2, 0], "further_charges_may_be_stable": true, "transition_levels": [{"charges": "+2/0", "above_valence_band_eV": 2.81, "below_conduction_band_eV": 3.51}]}, "ground_state": {"method": "r²SCAN", "program": "our DFT code", "energy_above_hull_meV_per_atom": 0, "magnetic_order": "none"}, "notes_on_the_results": {"notes": ["VASP then ran HSE06 on three of the defect's structures and on the perfect cell, with the atoms held. Those are the states that were stable in r²SCAN or might become so, and the hybrid hasn't tested any other charge. The valence-band top is the perfect cell's highest level, moved by r²SCAN's step from its k-point to the true top, and the gap of 6.3 eV is HSE06's by our DFT code.", "As the Fermi level rises through the gap, the defect's charge goes from +2 to 0. (+2/0) lies 2.81 eV above the valence-band top and 3.51 eV below the conduction-band bottom. It takes more than one electron at once (negative U), and there the charge +1 lies 0.61 eV higher. No negative state was found to be stable in the gap.", "Counting from the valence-band top, the study from r²SCAN's energies, in the same gap, has (+2/0) at 2.67 eV.", "At a charge of +2, its nearest As (at first 1.69 Å away) moves about 0.9 Å outwards. At a charge of 0, its nearest As (at first 1.69 Å away) moves about 0.3 Å inwards.", "No run was made at a negative charge, since the search stops where PBEsol shows no level of the defect's own for more electrons, so such a state isn't ruled out.", "HSE06 often makes so wide a gap too narrow, by a few tenths of an eV or, in the widest, by over 2 eV, so levels may lie further from one edge or both than is given, and one just inside the true gap may be missed.", "The remaining notes are on the crystal's structure and ground state.", "The crystal's relaxation began in space group Cc with 16 atoms in the primitive cell, and ended within 0.03 Å of the higher symmetry of space group C2/c."]}, "run_times": {"this_property": ["Our DFT code, r²SCAN single point (16 atoms, 48 k-points): 9 s on 4 vCPUs (AMD EPYC).", "Our DFT code, HSE06 single point (16 atoms, 30 k-points): 26 s on 16 vCPUs (AMD EPYC).", "Our DFT code, r²SCAN single point with band energies (16 atoms, 120 k-points, bands at 4 k-points): 17 s on 4 vCPUs (AMD EPYC).", "Our DFT code, r²SCAN DFPT Γ-point phonons, permittivity and Born charges with their ground state (16 atoms, 48 k-points, further k-points of its own for the field's response): 34 s on 16 vCPUs (AMD EPYC).", "pydefect, finite-size charge corrections, 9 runs: 2 to 3 s each on 4 vCPUs (AMD EPYC), summing to 24 s.", "Its runs, timed or not, include those on the perfect crystal, and the semilocal search for the defect's structures."]}}